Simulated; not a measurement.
{"formula": "YAlGeO5", "space_group": "Pbam", "property": "vacancy", "of": {"defect": "Al vacancy", "charge": 0}, "method": {"name": "r²SCAN supercell, relaxed in a fixed cell", "program": "dft", "known_error": "In 25 pure metals the vacancy's energy was 0.3 eV from the measured one on average and up to 1.1 eV off, and five vacancies other than O's in compounds with a gap were 0.2 to 1.1 eV too low; no alloy or metallic compound was checked, and of magnetic compounds only two oxides, whose O vacancies were 0.3 and 0.9 eV too high."}, "notes": ["It is in a supercell of 128 atoms that repeats every 11.2 Å.", "In the compound the chemical potential of Al is at most its element's, and wherever it is lower, the vacancy costs less by as much.", "Only the neutral defect was calculated, though in a crystal with a gap a charged one may cost less.", "The remaining notes are on the crystal's structure and ground state.", "The gap in r²SCAN is typically 20 to 30% too narrow, by our tests."], "caution": "Some of these results are doubtful; see the notes after them.", "values": {"formation_energy_with_its_atom_put_in_its_element_eV": 13.2, "the_same_with_no_atom_moved_eV": 14.0, "element_as": "fcc Al (space group Fm-3m)", "change_of_net_moment_muB": 1.0}, "structure": {"cell": {"a": 7.242, "b": 8.335, "c": 5.611}, "sites": [["Y", "4g", 0.1427, 0.3261, 0], ["Al", "4e", 0, 0, 0.2497], ["Ge", "4h", 0.1194, 0.6441, 0.5], ["O", "4f", 0, 0.5, 0.2861], ["O", "4g", 0.1614, 0.0534, 0], ["O", "4h", 0.1542, 0.0693, 0.5], ["O", "8i", 0.1058, 0.7875, 0.2545]], "relaxed_in": "r²SCAN", "starting_structure": "a calculated one from the Materials Project"}, "ground_state": {"method": "r²SCAN", "program": "dft", "energy_above_hull_meV_per_atom": 0, "magnetic_order": "none"}, "notes_on_the_results": {"notes": ["Relaxing moves the nearest atoms: 6 O by between 0.04 Å inwards and 0.19 Å outwards. That counts only the distance from the site, and the whole move is up to 1.21 Å. The distances that shorten by 0.4 Å or more, to under 3.6 Å, are 1 O–O from 2.62 to 1.45 Å, 1 Ge–O from 3.83 to 2.70 Å, 1 Al–O from 3.39 to 2.89 Å, 1 O–O from 3.67 to 2.75 Å, 1 O–O from 3.60 to 3.17 Å and 1 O–O from 4.59 to 3.43 Å.", "The crystal's gap in r²SCAN is 4.83 eV, and the vacancy leaves 2.0 electrons in it, about 0.5 eV above the valence band, and 1.0 empty states in it, about 1.3 eV above the valence band, and 2.0 empty states in it, about 4.1 eV above the valence band. Further filled levels lie up to about 0.3 eV above the valence band.", "Many real oxides, nitrides and halides trap a hole on one or two anions beside a cation's vacancy, and a functional without exact exchange tends to spread it. So such a vacancy's empty levels may lie much deeper in the gap, and nothing here shows that it is a shallow acceptor.", "A learned potential (PET-OMat) gave DFT its first guess. It also pushed the atoms around this vacancy to look for other minima, and the lowest that it reached in that way led DFT to the same energy as another starting structure. Seven further starting structures for DFT had a new bond between two of the vacancy's anions, or one anion moved into the empty site. One of the first kind gave the lowest form. Also relaxed: the same site from its first guess, 0.10 eV higher (its largest move is O's 0.20 Å); the same site from a starting structure with bonded anions, 0.33 eV higher (its largest move is O's 1.33 Å, its shortest new contact is O–O at 1.39 Å and its highest filled level lies about 0.7 eV above the valence band); the same site from a starting structure with an anion in the empty site, 0.70 eV higher (its largest move is O's 1.40 Å, its shortest new contact is O–O at 1.37 Å and its highest filled level lies about 0.5 eV above the valence band)."]}, "run_times": {"this_property": ["The learned potential PET-OMat, relaxations of a supercell with a vacancy (127 atoms, 1 defect position): 1.8 min on 16 vCPUs (AMD EPYC).", "r²SCAN relaxation in a fixed cell, 19 runs (4 k-points): from 37 s (128 atoms, 5 steps) to 2.1 min (127 atoms, 24 steps) on 16 vCPUs (AMD EPYC), summing to 21 min.", "r²SCAN single point, 26 runs (127 atoms, spin-polarised): from 27 s (4 k-points) to 2.2 min (16 k-points) on 16 vCPUs (AMD EPYC), summing to 20 min.", "r²SCAN single point, 2 runs (32 atoms): 12 s (16 k-points) and 24 s (64 k-points) on 4 vCPUs (AMD EPYC).", "Together these used 11 vCPU-hours.", "Its runs, timed or not, include those on the perfect crystal, but not any shared ones behind its element's energy."]}}